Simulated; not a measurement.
{"formula": "Pd4Ag3Zn2", "space_group": "C2/m", "property": "relaxed structure and formation energy", "method": {"name": "r²SCAN", "program": "dft", "known_error": "On alloys and other crystals with few anions or none in our tests, it missed measured formation enthalpies by 0.05 eV per atom and volumes by 1.5% on average. Its competing phases and elements may have used any of our builds. Put on one zero, their energies agreed within 0.13 meV per atom in nine of ten, but about one magnetic run in fifty ended in another state."}, "notes": ["A learned potential took the relaxation's first steps, and DFT finished it. No distortion of lower symmetry was looked for, except any that an order of spins or orbitals brings, so the crystal may be unstable against one.", "The hull is built from a list of measured and predicted phases of these elements, in the same method. Most of those were relaxed by a learned potential and then loosely by DFT, which in a few left the potential's cell as it was.", "In our tests the cohesive energies of 22 transition metals missed by 0.4 eV per atom on average, and a compound carries its elements' errors in proportion.", "The states at the Fermi level are averaged over about 0.1 eV.", "A label such as Pd1 counts that element's sites, in the structure's order.", "The formation energy is relative to fcc Pd (ferromagnetic in r²SCAN, unlike the real metal; the moments lower that metal by about 10 meV per Pd atom), fcc Ag and hcp Zn.", "Our list of phases has no other structure of this formula, so none was compared."], "values": {"formation_energy_eV_per_atom": -0.251, "energy_above_hull_meV_per_atom": 93, "cohesive_energy_eV_per_atom": 3.36, "band_gap_eV": 0.0, "states_at_fermi_level_per_eV_per_atom": 0.3, "unenhanced_sommerfeld_coefficient_mJ_per_K2_per_mol_of_atoms": 0.7, "density_g_per_cm3": 10.6, "volume_Å3_per_atom": 15.32, "magnetic_order": "none", "dimensions_of_bonding": 3, "is_polar": false, "nearest_neighbours_Å": {"Pd–Zn": 2.66, "Ag–Ag": 2.73, "Pd–Ag": 2.73}, "neighbours": {"Pd1": "3 Zn (2 at 2.73 and 1 at 2.80 Å), 6 Ag at 2.73 to 2.86 Å and 3 Pd (2 at 2.84 and 1 at 2.93 Å) [cuboctahedron]", "Pd2": "4 Zn (2 at 2.66, 1 at 2.74 and 1 at 2.80 Å), 4 Ag (2 at 2.75, 1 at 2.76 and 1 at 2.77 Å) and 4 Pd (2 at 2.84 and 2 at 2.89 Å) [cuboctahedron]", "Ag1": "8 Pd (2 at 2.73, 4 at 2.75 and 2 at 2.76 Å) and 4 Zn at 2.83 Å [cuboctahedron]", "Ag2": "3 Ag (1 at 2.73 and 2 at 2.74 Å), 6 Pd at 2.76 to 2.86 Å and 3 Zn (1 at 2.87 and 2 at 2.91 Å) [cuboctahedron]", "Zn": "7 Pd at 2.66 to 2.80 Å and 5 Ag (2 at 2.83, 1 at 2.87 and 2 at 2.91 Å) [cuboctahedron]"}, "shortest_distances_of_other_pairs_Å": {"Zn–Zn": 3.97}, "lowest_mixture_of_other_formulas": [{"formula": "Pd2Ag2Zn", "space_group": "I4/mmm", "share_of_atoms": 0.556, "formation_energy_eV_per_atom": -0.311, "structure_is_from": "Alexandria"}, {"formula": "Pd2AgZn", "space_group": "P4/mmm", "share_of_atoms": 0.444, "formation_energy_eV_per_atom": -0.383, "structure_is_from": "OQMD"}], "energy_above_that_mixture_meV_per_atom": 93}, "structure": {"cell": {"a": 8.524, "b": 3.973, "c": 8.38, "beta": 103.64}, "sites": [["Pd", "4i", 0.0058, 0, 0.3268], ["Pd", "4i", 0.3318, 0, 0.1149], ["Ag", "2a", 0, 0, 0], ["Ag", "4i", 0.336, 0, 0.4462], ["Zn", "4i", 0.3309, 0, 0.7876]], "relaxed_in": "r²SCAN", "before_relaxation": {"source": "a calculated one from the Alexandria database", "space_group": "C2/m", "cell": {"a": 8.639, "b": 3.98, "c": 8.553, "beta": 103.96}, "sites": [["Pd", "4i", 0.0061, 0, 0.3265], ["Pd", "4i", 0.3314, 0, 0.1147], ["Ag", "2a", 0, 0, 0], ["Ag", "4i", 0.336, 0, 0.4449], ["Zn", "4i", 0.3312, 0, 0.7874]]}}, "notes_on_the_results": {"notes": ["No lower state came from starting with parallel spins."]}, "run_times": {"relaxation_and_ground_state": ["The learned potential PET-MAD, first guess at the structure, which DFT may not use (9 atoms): 8 s on 4 vCPUs (Intel Xeon).", "r²SCAN single point, 2 runs (9 atoms): 7 s (240 k-points, light settings) and 8 s (72 k-points, spin-polarised) on 4 vCPUs (AMD EPYC).", "r²SCAN single point, 3 runs (9 atoms): from 4 s (240 k-points, spin-polarised, light settings) to 10 s (675 k-points) on 16 vCPUs, summing to 24 s.", "r²SCAN relaxation (9 atoms, 300 k-points, 6 steps): 10 s on 16 vCPUs (AMD EPYC).", "r²SCAN single point with band energies (9 atoms, 300 k-points, bands at 432 k-points): 21 s on 16 vCPUs (AMD EPYC).", "Together these used 16 vCPU-minutes."]}}